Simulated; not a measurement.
{"formula": "Pd3CuSb", "space_group": "P2_1/m", "property": "Bader charges", "method": {"name": "r²SCAN, with Bader's analysis of the density", "program": "our DFT code", "known_error": "In our tests on over 100 crystals, our DFT code's and VASP's mean charges of an element differed by 0.01 e in the median, and by about 0.3 e at most, in perchlorates, where our DFT code's match a calculation with all the electrons."}, "notes": ["A Bader charge is not an oxidation state: in a salt it's usually smaller, and in an alloy it also counts how the atoms share the space.", "Our own script averages the atoms' charges, and gives any maximum of the density on a bond between two like atoms of a non-metal or metalloid to those atoms.", "Electrons between the atoms, as in an electride, count as an atom's unless the density has a maximum there.", "The values leave out spin–orbit coupling."], "structure": {"cell": {"a": 5.275, "b": 4.342, "c": 7.166, "beta": 108.92}, "sites": [["Pd", "2e", 0.1624, 0.25, 0.4888], ["Pd", "2e", 0.3144, 0.25, 0.9216], ["Pd", "2e", 0.7275, 0.25, 0.7289], ["Cu", "2e", 0.9714, 0.25, 0.1041], ["Sb", "2e", 0.6099, 0.25, 0.3029]], "relaxed_in": "r²SCAN", "starting_structure": "a calculated one from the Alexandria database"}, "values": {"mean_charges_e": {"Pd": -0.25, "Cu": 0.18, "Sb": 0.57}, "mean_basin_volumes_Å3": {"Pd": 16.3, "Cu": 11.5, "Sb": 17.2}}, "ground_state": {"method": "r²SCAN", "program": "our DFT code", "energy_above_hull_meV_per_atom": 49, "magnetic_order": "none"}, "run_times": {"this_property": ["Our DFT code, r²SCAN single point with Bader charges (10 atoms, 560 k-points): 19 s on 16 vCPUs (AMD EPYC)."]}}